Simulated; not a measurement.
{"formula": "NH4AlCl4", "space_group": "I4_1/a", "property": "effective masses", "method": {"name": "r²SCAN+rVV10 without spin–orbit coupling or phonons, as the bare bands' conductivity masses, averaged over each edge's carriers at 300 K", "program": "The DFT code and BoltzTraP2 26.3.1"}, "notes": ["A carrier's mass is the harmonic mean over directions.", "The distance to the next band is the least at one k-point, among the states within 0.1 eV of the edge.", "Coordinates of k are in the reciprocal axes of the conventional cell.", "The remaining notes are on the crystal's structure and ground state.", "In a crystal of molecules, the gap in r²SCAN+rVV10 was typically 35 to 45% narrower than by G₀W₀ in our tests."], "caution": "Some of these results are doubtful; see the notes after them.", "values": {"electron_mass_mₑ": 0.44, "electron_masses_by_direction_mₑ": {"in the ab plane": 0.45, "along c": 0.42}, "electron_density_of_states_mass_mₑ": 0.43, "effective_density_of_conduction_states_at_300_K_per_cm3": 7.2e+18, "conduction_bottom_at": "Γ", "distance_to_the_next_conduction_band_eV": 1.76, "hole_mass_mₑ": 8.2, "hole_masses_by_direction_mₑ": {"in the ab plane": 7.5, "along c": 10}, "hole_density_of_states_mass_mₑ": 14, "effective_density_of_valence_states_at_300_K_per_cm3": 1.3e+21, "valence_top_at": "near k = (0.13, 0.13, 0)", "distance_to_the_next_valence_band_eV": 0.0}, "structure": {"origin_choice": 2, "cell": {"a": 6.709, "c": 15.291}, "sites": [["N", "4a", 0, 0.25, 0.125], ["H", "16f", 0.0248, 0.1282, 0.164], ["Al", "4b", 0, 0.25, 0.625], ["Cl", "16f", 0.1321, 0.4826, 0.7026]], "relaxed_in": "r²SCAN+rVV10", "starting_structure": "a calculated one, made by putting other elements into a structure from the Materials Project or the Crystallography Open Database and relaxing it with the learned potential PET-OMat"}, "ground_state": {"method": "r²SCAN+rVV10", "program": "dft", "energy_above_hull_meV_per_atom": 0, "magnetic_order": "none"}, "notes_on_the_results": {"on_the_method": {"known_error": "We have no test on crystals of molecules or on bands as narrow as its holes', whose masses depend strongly on the functional, and whose real carriers often hop as small polarons."}}, "run_times": {"this_property": ["r²SCAN+rVV10 single point with band energies, 6 runs (20 atoms, 32 k-points): from 5 s (bands at 24 k-points) to 17 s (bands at 320 k-points) on 16 vCPUs (Intel Xeon), summing to 73 s.", "r²SCAN+rVV10 single point with band energies (20 atoms, 32 k-points, bands at 1 k-point): 11 s on 4 vCPUs (Intel Xeon).", "BoltzTraP2, band interpolation and Boltzmann transport (20 atoms, 8 bands, 347 irreducible k-points): 10 s on 4 vCPUs (Intel Xeon).", "Together these used 21 vCPU-minutes."]}}